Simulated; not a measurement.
{"formula": "Ta8Mo", "space_group": "I4/mmm", "property": "orbital make-up of the electronic states", "method": {"name": "r²SCAN, with Löwdin's projections of the states", "program": "our DFT code", "known_error": "In our tests on 61 crystals, our DFT code and VASP agreed within 0.05 eV on a centre and 1 point on a share nine times in ten, but another choice of orbitals often changes a share by 10 to 60% of itself, and typically moves a centre by 0.1 eV, or by 0.3 for an early metal's d and 0.7 for a metal's p."}, "notes": ["Our DFT code projects the states on free atoms' orbitals, made orthogonal by Löwdin's method, and our own script averages over energy, so counts and shares are approximate.", "A shell's centre is the mean energy of the middle 80% of its filled states, over all its element's atoms, and its marks are the means around their 10% and 90% points. Its count includes its share of the bonds, so a formally empty shell has one too.", "Energies are from the Fermi level, and states are counted down to −17 eV. A shell may have gaps between its marks, so its centre is a mean and needn't be a level. Weight in a distant band can pull a mark far out, and the centre too.", "Densities of states are of both spins, and are converged to about 5%, except beside narrow peaks and in dips. Those at the Fermi level are averaged over about 0.1 eV, so beside a steep edge they take in its tail.", "The rest of the states lies in shells that aren't named, such as most elements' outer s, or in no orbital, as between the atoms. Most metals' empty p shells aren't projected on, so their neighbours' counts and shares take in part of that weight.", "These states are calculated without spin–orbit coupling, which would split Ta 5d."], "values": {"filled_shells": {"Ta 5d": {"electrons_per_atom": 4.0, "centre_eV": -1.77, "lower_mark_eV": -3.8, "upper_mark_eV": -0.3}, "Mo 4d": {"electrons_per_atom": 5.3, "centre_eV": -1.92, "lower_mark_eV": -3.8, "upper_mark_eV": -0.5}}, "states_at_the_fermi_level_per_eV_per_atom": 1.11, "mean_states_per_eV_per_atom_in_ranges_from_the_fermi_level": {"−1.5 to 0 eV": 1.42, "−0.3 to 0 eV": 1.39, "0 to 0.3 eV": 0.92, "0 to 1.5 eV": 0.54}, "shares_at_the_fermi_level_percent": {"Ta 5d": 77, "Mo 4d": 8, "the rest": 16}, "states_at_the_fermi_level_per_eV_per_atom_of_its_element": {"Ta 5d": 0.96, "Mo 4d": 0.76}}, "structure": {"cell": {"a": 9.882, "c": 3.268}, "sites": [["Ta", "8h", 0.3374, 0.3374, 0], ["Ta", "8i", 0.3348, 0, 0], ["Mo", "2a", 0, 0, 0]], "relaxed_in": "r²SCAN", "starting_structure": "a calculated one from the Alexandria database"}, "ground_state": {"method": "r²SCAN", "program": "our DFT code", "energy_above_hull_meV_per_atom": 17, "magnetic_order": "none"}, "notes_on_the_results": {"notes": ["Within 1.5 eV of the Fermi level the density of states, per eV and atom and averaged over about 0.1 eV, is highest (1.71) at the lower end of that range. Within 1.5 eV of the Fermi level it is lowest (0.26) at +1.05 eV."]}, "run_times": {"this_property": ["Our DFT code, r²SCAN single point with density of states (9 atoms, 11×11×11 k-mesh, 21×21×21 k-mesh for the density of states): 36 s on 16 vCPUs (AMD EPYC)."]}}